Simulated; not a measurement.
{"subject": "Diffusion of one Ag adatom on Au(111) under 3% of biaxial tension", "series": ["Adatoms on Au(111) under 3% of biaxial tension, in which the adatom changes", "Ag adatoms on Au(111), under strain, in which the biaxial strain changes"], "substrate": "The cell has Au₆₄ and one adatom, in 11.95 × 11.95 Å at 60°, and is 22.6 Å high. It was cut from the fcc crystal (a = 4.101 Å in r²SCAN+rVV10), with close-packed rows along x, and its lowest 32 atoms are held. The clean slab was relaxed in each semilocal method, also from one random shake, which found nothing lower by over 0.02 eV. No other reconstruction was tried, whatever the real face does.", "method": {"r²SCAN+rVV10": "Plane-wave PAW in the DFT code, with a cutoff of 450 eV (the middle of a smooth one), 3 × 3 k-points centred on Γ, Gaussian smearing of 0.15 eV extrapolated to zero, and a dipole correction. Sites and saddles were run without spin, unless a test of each found a lower magnetic state. Each site and saddle is converged to 0.03 eV/Å on DFT's own forces, and each saddle's DFT curvature along its path is negative or nearly zero, unless a doubt says otherwise. Forces had an SCF tolerance of 1e-6 eV an atom, which is looser than the default. Each energy had the default, and the program's search for lower electronic states.", "PBEsol": "Converged in the same way at its own lattice constant (-0.4%), with a cutoff of 420 eV. Its points began at r²SCAN+rVV10's, and it had no search of its own for other sites or paths.", "RPBE": "Converged in the same way at its own lattice constant (+2.4%), with a cutoff of 420 eV. Its points began at r²SCAN+rVV10's, and it had no search of its own for other sites or paths.", "search": "The learned potential PET-MAD-S v1.6.0, corrected to this case's 14 r²SCAN+rVV10 points, proposed the structures. From 6 unlike places it found 2 sites and traced 2 paths between sites, and 4 exchanges with one surface atom, of which DFT followed the lowest if it came within about 0.6 eV of the hops. Every energy here is DFT's, but which sites a saddle joins, and the stability of each point in other directions, rest on that corrected potential. An exchange that DFT didn't follow can still end far below the adatom's lowest site.", "left_out": "The energies have no zero-point or thermal part, and no spin–orbit coupling. The cell is neutral, and the surface has no defects but those named."}, "known_errors": ["No measurement on a strained, capped, alloyed or partly covered metal was compared. Against 87 measured barriers on flat faces, mostly of metals, r²SCAN+rVV10's median error is 26% (0.08 eV), more often too high than too low, which misses our mark of 20%. Between cases that share an adatom or a substrate and differ by over 0.1 eV, it has the right order in 169 of 186 pairs, with a mean error of 47% of the mean difference. The measurements have errors too, and those of different laboratories sometimes differ severalfold. On the 67 that all three have, the median errors are 25% in r²SCAN+rVV10, 26% in PBEsol and 19% in RPBE.", "Against 26 measured adsorption energies of metal atoms, nearly all on metals, r²SCAN+rVV10's median error is 26% (0.53 eV; always guessing the measured median gives 15%), and it binds too strongly in 21. That misses our mark of 10%.", "A harder search from other starts, begun on another potential, was made for 24 random cases of this sort. It changed none of 31 barriers by over 0.03 eV, and 2 more had a value in only one of the searches. Rearranged structures are only met by chance, and it met one over 0.1 eV below the usual search's lowest in 1 of those cases. In one its lowest site was 1.6 eV (20%) higher.", "In 15 random cases on flat metals, two more layers with a finer k-mesh and more vacuum changed barriers by a mean of 0.01 eV (2% of their mean size) and at most 0.03 eV, and adsorption energies by a mean of 0.04 eV (1% or less of their mean size) and at most 0.14 eV. In 1 case the larger cell gave no barrier. In one more the two cells' lowest sites were unlike structures, 2.8 eV apart.", "In 11 random cases on flat metals, a wider cell changed barriers by a mean of 0.01 eV (3% of their mean size) and at most 0.07 eV, and adsorption energies by a mean of 0.04 eV (1% of their mean size) and at most 0.11 eV. In one more the two cells' lowest sites were unlike structures, 1.1 eV apart."], "meanings": "An adsorption energy is from the clean slab and the free atom, and is negative where the atom binds. A barrier for hopping is the highest saddle on the lowest route that was found from the adatom's lowest site to a copy of it, less that site's energy. A structure counts as rearranged, and not as a site, if an atom of the slab has left its place, or if the adatom lies over 2 Å below where it would touch the slab from above (by covalent radii).", "energies_eV": {"barrier for hopping, in the easiest direction": {"r²SCAN+rVV10": 0.099, "PBEsol": 0.11, "RPBE": 0.078}, "adsorption energy": {"r²SCAN+rVV10": -2.654, "PBEsol": -2.538, "RPBE": -1.719}}, "agreement_between_methods": ["The barrier for hopping spans 0.032 eV among these 3 methods, or 33% of their mean size.", "The adsorption energy spans 0.935 eV among these 3 methods, or 41% of their mean size.", "They agree on the sign of each energy that more than one of them gives."], "rates_per_second": {"about": "At 25, 100, 250 and 400 °C, for crossing one copy of that saddle from the site that its barrier counts from, by transition-state theory with no tunnelling or recrossing. Every method takes r²SCAN+rVV10's prefactors, which treat the adatom alone, on a held slab, as a quantum harmonic oscillator. The prefactors haven't been checked against measurements, and an error of 0.1 eV in a barrier changes a rate 49-fold at 25 °C and 5.6-fold at 400 °C.", "hopping, in the easiest direction": {"prefactor": "1.9e12, 1.9e12, 1.9e12, 1.9e12 (from vibrations of 2.4, 2.5 and 3.8 THz at the site, and 3.2 and 3.9 THz across the saddle)", "note": "The barrier is under 3 kT from 100 °C in RPBE, and from 250 °C in r²SCAN+rVV10 and PBEsol. The motion is then no longer by separate hops, and the rate is only a scale.", "r²SCAN+rVV10": "4.0e10, 8.7e10, 2.1e11, 3.4e11", "PBEsol": "2.6e10, 6.2e10, 1.6e11, 2.8e11", "RPBE": "9.1e10, 1.7e11, 3.4e11, 4.9e11", "fastest_over_slowest": "3.5, 2.7, 2, 1.7"}}, "routes_in_r²SCAN+rVV10": {"barrier for hopping, in the easiest direction": "Routes of this height span the whole plane. On the corrected potential one of them has 2 moves, of 1.7 and 1.7 Å, and advances by (-1.5, -2.6) Å."}, "sites_and_saddles_in_r²SCAN+rVV10": {"lowest site": {"place": "an fcc hollow (above no atom of the second layer)", "nearest_neighbours_A": "3 Au at 2.69", "height_over_the_clean_slab's_outermost_atom_A": 1.91, "most_displaced_atom_of_the_slab": "Au, by 0.20 Å", "adatom's_Bader_charge_e": 0.23, "adatom's_Hirshfeld_moment_muB": 0.0, "change_in_the_work_function_eV": -0.36, "atoms_around_the_adatom_A": "Ag 0.00 0.00 0.00; Au -0.01 1.92 -1.89; Au 1.66 -0.97 -1.89; Au -1.66 -0.96 -1.89; Au 2.97 1.72 -1.90; Au -0.01 -3.45 -1.90; Au -2.99 1.72 -1.90"}, "saddle of the hop": {"energy_over_the_lowest_site_eV": 0.099, "place": "a bridge", "nearest_neighbours_A": "2 Au at 2.64, 1 Au at 3.00, 1 Au at 3.14", "height_over_the_clean_slab's_outermost_atom_A": 1.93, "most_displaced_atom_of_the_slab": "Au, by 0.28 Å", "adatom's_Bader_charge_e": 0.24, "adatom's_Hirshfeld_moment_muB": 0.0, "change_in_the_work_function_eV": -0.36, "adatom's_rough_share_of_the_motion_along_the_path": 0.92, "atoms_around_the_adatom_A": "Ag 0.00 0.00 0.00; Au 0.80 -1.58 -1.96; Au -0.97 1.48 -1.96; Au 2.05 1.18 -1.85; Au -2.20 -1.27 -1.85; Au 0.63 0.36 -4.18"}, "other site 1": {"energy_over_the_lowest_site_eV": 0.039, "place": "an hcp hollow (above an atom of the second layer)", "nearest_neighbours_A": "3 Au at 2.70", "height_over_the_clean_slab's_outermost_atom_A": 1.96, "most_displaced_atom_of_the_slab": "Au, by 0.16 Å", "adatom's_Bader_charge_e": 0.23, "adatom's_Hirshfeld_moment_muB": 0.0, "change_in_the_work_function_eV": -0.37, "atoms_around_the_adatom_A": "Ag 0.00 0.00 0.00; Au -1.63 0.94 -1.94; Au 0.00 -1.88 -1.94; Au 1.63 0.94 -1.94; Au 0.00 3.46 -1.95; Au -2.99 -1.73 -1.94; Au 2.99 -1.73 -1.95; Au 0.00 0.00 -4.18"}}, "clean_surface": {"work_function_eV": {"r²SCAN+rVV10": 5.1, "PBEsol": 5.15, "RPBE": 4.85}, "top_layer's_d_band_centre_from_the_Fermi_level_eV": {"r²SCAN+rVV10": {"Au": -3.59}}}, "free_atom": {"moment_muB": {"r²SCAN+rVV10": 1.0, "PBEsol": 1.0, "RPBE": 1.0}}, "run_times": ["r²SCAN+rVV10 relaxation of a bulk metal in the DFT code (1 atoms): 8 s on 8 vCPUs (AMD EPYC).", "r²SCAN+rVV10 relaxation of a clean slab (64 atoms): 360 s on 16 vCPUs (AMD EPYC).", "search for sites and paths on the learned potential PET-MAD-S v1.6.0 (65 atoms): 133 s on 8 vCPUs (Intel Xeon).", "r²SCAN+rVV10 single points that steer the search in the DFT code, 4 runs (65 atoms): 9 to 31 s each on one H100.", "search for sites and paths on the learned potential PET-MAD-S v1.6.0, corrected to the DFT points so far, 4 runs (65 atoms): 129 to 288 s each on 8 vCPUs (AMD EPYC).", "r²SCAN+rVV10 points that settle a minimum, and its search for lower states, in the DFT code, 2 runs (65 atoms): 33 to 41 s each on one H100.", "r²SCAN+rVV10 points that settle a saddle, and its search for lower states, in the DFT code (65 atoms): 38 s on one H100.", "r²SCAN+rVV10 single point of a clean slab, with the search for lower states, in the DFT code (64 atoms): 600 s on 16 vCPUs (Intel Xeon 6975P-C).", "r²SCAN+rVV10 states of a free atom in the DFT code (1 atoms): 28 s on 8 vCPUs (AMD EPYC).", "r²SCAN+rVV10 single points for the adatom's vibrations in the DFT code, 2 runs (65 atoms): 23 to 28 s each on one H100.", "PBEsol relaxation of a bulk metal in the DFT code (1 atoms): 7 s on 8 vCPUs (AMD EPYC).", "PBEsol relaxation of a clean slab, 2 runs (64 atoms): 19 to 255 s each on 16 vCPUs (AMD EPYC).", "PBEsol single point of a clean slab, with the search for lower states, in the DFT code (64 atoms): 622 s on 16 vCPUs (Intel Xeon).", "PBEsol states of a free atom in the DFT code (1 atoms): 9 s on 8 vCPUs (AMD EPYC).", "PBEsol points that settle a minimum, and its search for lower states, in the DFT code, 2 runs (65 atoms): 26 to 34 s each on one H100.", "PBEsol points that settle a saddle, and its search for lower states, in the DFT code (65 atoms): 36 s on one H100.", "RPBE relaxation of a bulk metal in the DFT code (1 atoms): 7 s on 8 vCPUs (AMD EPYC).", "RPBE relaxation of a clean slab, 2 runs (64 atoms): 25 to 444 s each on 16 vCPUs (AMD EPYC, Intel Xeon).", "RPBE single point of a clean slab, with the search for lower states, in the DFT code (64 atoms): 649 s on 16 vCPUs (Intel Xeon).", "RPBE states of a free atom in the DFT code (1 atoms): 10 s on 8 vCPUs (AMD EPYC).", "RPBE points that settle a minimum, and its search for lower states, in the DFT code, 2 runs (65 atoms): 30 to 39 s each on one H100.", "RPBE points that settle a saddle, and its search for lower states, in the DFT code (65 atoms): 41 s on one H100."]}